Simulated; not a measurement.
{"property": "formation energy and charge levels of a defect in a 2D semiconductor or insulator", "host": "monolayer InSe (GaSe type)", "formula": "InSe", "defect": "H on a site of Se", "symbol": "H_Se", "series": ["Atoms on a site of Se, in monolayer InSe, with what is put in changing", "Monolayers with H on the site of an anion, with the host changing"], "method": "Plane-wave PAW DFT in our DFT code, on a free-standing monolayer that repeats only in its plane, with no symmetry and no vibrations. r²SCAN+rVV10 made 72 rough relaxations in a cell of 36 sites at one k-point, from different sites, remade bonds, random moves and net spins, and from the lowest neutral shapes among 120 relaxations in the learned potential PET-MAD and in another. r²SCAN+rVV10 relaxed the lowest few at each charge in the main cell of 144 sites at Γ, and HSE06, which has no dispersion here, relaxed the lowest few of those, and each charge's shape at the next. r²SCAN+rVV10 also tried HSE06's lowest. rev-vdW-DF2 relaxed only r²SCAN+rVV10's lowest, or failing that HSE06's. Each of these three functionals has its own lattice, which is held. Forces were brought under 0.025 eV/Å. The charges from −2 to +2 were tried. The screened hybrid is a single point on HSE06's structure. It is r²SCAN with a share of exact exchange that follows the sheet's calculated screening, from 14% at short range to 100% at long range. Spin–orbit coupling is only in the values that name it, which are single points with any moment along the normal. Each listed charge's lowest state in the main cell was tested by our DFT code's search for lower electronic states. A charged cell is corrected to a lone defect by our own form of the dielectric-slab correction (after Komsa and others, Phys. Rev. X 4, 031044), with r²SCAN+rVV10's static polarisabilities and the far atoms' potentials.", "lab_check_and_known_error": "This kind missed its lab check for levels, sites and ionisation energies, and passed it for the type of doping. The levels were measured by tunnelling in Mo and W dichalcogenides on substrates, while these sheets are free, and are themselves uncertain by 0.1 to 0.35 eV. With spin–orbit shifts added, HSE06's one-electron levels missed 21 measured depths by 0.30 eV on average (14% of the gap, against a mark of 10%), mostly by being shallower, and ordered 87% of clearly different pairs rightly. Its charge transition levels missed 12 by 0.29 eV (15%), the screened hybrid's by 0.27 (14%), and both ordered only 55% rightly. HSE06 had the measured type of doping in 24 of 26 cases, and the site, shape or spin in 10 of 14, some of them measured on thicker crystals, and two hosts' ionisation energies missed by 3% on average. Before doubtful measurements were set aside those were 25 of 29, 10 of 15 and, for three hosts, 6%. No formation energy was checked against a measurement. In r²SCAN+rVV10, and mostly in Mo and W dichalcogenides, a cell about twice as large moved formation energies and levels by 0.02 eV on average (under 1% of the mean energy or gap), though a shallow carrier's can move by 0.2. In that functional VASP repeated 49 formation energies to 0.02 eV on average (0.7% of their mean size), and 99 levels to under 0.01 eV (0.3% of the gap). In 59 cases from across this kind, a search with three times the starts found an HSE06 state that was over 0.1 eV lower (4% of a typical gap) at 10 of 195 charges, by up to 0.85 eV, though at none in a Mo or W dichalcogenide.", "definitions": "A defect counts as named while its guests stay near their sites and no other atom leaves its own by most of a bond. Other defects of the same atoms, such as swaps, weren't searched in full. Charge transition levels are thermodynamic, between the lowest shapes and spins found at each charge, and include the weakly screened energy of charging a sheet in vacuum. Of the band gaps, only the screened hybrid's and G₀W₀'s have that energy too, so a level just beyond another method's edge (a negative depth) can be inside a free sheet's gap. The screened hybrid's depths can be a few tenths of an eV too large, as its gap is mostly wider than G₀W₀'s and lacks spin–orbit coupling. A substrate or a dielectric would narrow the gap, and make donors and acceptors shallower. A carrier spreads over the cell if its mean weight on the outer half of the atoms is over 60% of that on all. A charge that is only such a carrier isn't counted, and a method that doesn't hold a charge has no value for its levels. A defect that is positive at mid-gap acts as a donor, and one that is negative as an acceptor, while a neutral one may still be a deep trap. There two charges are given where a level lies within 0.1 eV, and a neutral defect's spread carrier counts as given up. The screening length is 2π times the in-plane polarisability. One-electron levels are Kohn–Sham eigenvalues above that method's valence band, aligned by the far atoms with no charge correction. They're among the ten bands on either side of the last filled one, less those that spread over the cell. Without spin or spin–orbit coupling each holds two electrons. HSE06's solid reservoirs have r²SCAN+rVV10's cells, which are scaled to its own minimum unless they hold layers, chains or molecules. In a limit that is rich in one of the host's elements, the monolayer sets the other's, and no further compound is considered. A method in which the monolayer is unstable against its elements has no such limits. Heights count from the bent sheet, and nearest atoms are in Å from the defect's middle, with z along the normal. Moments are Hirshfeld's. A small v is a vacancy.", "notes": ["At the charge +2, r²SCAN+rVV10 didn't hold a further hole at the defect.", "In r²SCAN+rVV10 the level to the charge -2 lies well inside the conduction band, and isn't listed."], "host_values": {"lattice_constants_Å": {"HSE06": [4.039], "r²SCAN+rVV10": [4.007], "rev-vdW-DF2": [4.049]}, "bonds_in_HSE06_Å": {"In–Se": [2.65], "In–In": [2.8]}, "band_gap_eV": {"HSE06": 2.27, "screened hybrid": 3.18, "r²SCAN+rVV10": 2.07, "rev-vdW-DF2": 1.46, "r²SCAN+rVV10 with spin–orbit coupling": 2.05, "G₀W₀ from r²SCAN, on HSE06's structure": 3.02}, "valence_band_from_the_vacuum_eV": {"HSE06": -6.43, "screened hybrid": -6.95, "r²SCAN+rVV10": -6.27, "rev-vdW-DF2": -6.16, "r²SCAN+rVV10 with spin–orbit coupling": -6.24}, "static_screening_length_in_r²SCAN+rVV10_Å": 40.1, "carriers_trapped_by_the_perfect_sheet": {"about": "In the same cells and methods, the sheet with no defect was searched for a pair of holes or of electrons that traps itself, from joined atoms and broken bonds, and in HSE06 for a single carrier, from a few distortions. A positive depth means that they are lower trapped than in the band, and a negative one that the state is metastable. No barrier to trapping was calculated, and none of this was checked against a measurement.", "states": [{"carriers": "a hole", "structure_in_HSE06": "No bond is made or broken. The largest moment is 0.09 μB, on Se.", "transition": "(+1/0)", "above_the_valence_band_eV": {"HSE06": -0.24, "screened hybrid": 0.2}}, {"carriers": "two holes", "structure_in_HSE06": "One In lies 1.09 Å outwards from a site of In, with 3 Se at 2.52 Å. One In lies 1.09 Å outwards from a site of In, with 3 Se at 2.52 Å. Those two sites are 2.80 Å apart, one above the other.", "transition": "(+2/0)", "above_the_valence_band_eV": {"HSE06": -0.41, "screened hybrid": -0.05, "r²SCAN+rVV10": -0.74}}]}, "formation_energy_eV_per_formula_unit": {"HSE06": -1.29, "r²SCAN+rVV10": -1.2, "rev-vdW-DF2": -0.89}}, "formation_energy_when_neutral_eV": {"from H₂ gas and solid Se (P3_121)": {"HSE06": 3.03, "r²SCAN+rVV10": 2.93, "rev-vdW-DF2": 2.6}, "on the two limits": "They are lower bounds, since a guest's own compounds with the host's elements may form first, which can raise them by several eV.", "In-rich, with H from H₂ gas": {"HSE06": 1.74, "r²SCAN+rVV10": 1.73, "rev-vdW-DF2": 1.71}, "Se-rich, with H from H₂ gas": {"HSE06": 3.03, "r²SCAN+rVV10": 2.93, "rev-vdW-DF2": 2.6}}, "charge_with_the_Fermi_level_at_mid_gap": {"HSE06": "+1", "screened hybrid": "+1", "r²SCAN+rVV10": "+1 or 0", "rev-vdW-DF2": "+1"}, "charges_stable_within_the_gap": {"HSE06": [1, 0, -1], "screened hybrid": [1, 0, -1]}, "charge_transition_levels": [{"transition": "(+1/0)", "from_the_vacuum_eV": {"HSE06": -5.05, "screened hybrid": -5.17, "r²SCAN+rVV10": -5.16, "rev-vdW-DF2": -5.22, "r²SCAN+rVV10 with spin–orbit coupling": -5.16}, "above_the_valence_band_eV": {"HSE06": 1.38, "screened hybrid": 1.78, "r²SCAN+rVV10": 1.11, "rev-vdW-DF2": 0.94, "r²SCAN+rVV10 with spin–orbit coupling": 1.08}, "below_the_conduction_band_eV": {"HSE06": 0.89, "screened hybrid": 1.4, "r²SCAN+rVV10": 0.96, "rev-vdW-DF2": 0.53, "r²SCAN+rVV10 with spin–orbit coupling": 0.96}}, {"transition": "(0/-1)", "from_the_vacuum_eV": {"HSE06": -4.79, "screened hybrid": -4.84, "r²SCAN+rVV10": -4.78, "rev-vdW-DF2": -4.91, "r²SCAN+rVV10 with spin–orbit coupling": -4.78}, "above_the_valence_band_eV": {"HSE06": 1.65, "screened hybrid": 2.1, "r²SCAN+rVV10": 1.49, "rev-vdW-DF2": 1.25, "r²SCAN+rVV10 with spin–orbit coupling": 1.46}, "below_the_conduction_band_eV": {"HSE06": 0.62, "screened hybrid": 1.07, "r²SCAN+rVV10": 0.59, "rev-vdW-DF2": 0.21, "r²SCAN+rVV10 with spin–orbit coupling": 0.59}}], "agreement_of_the_methods": "HSE06, r²SCAN+rVV10 and rev-vdW-DF2 agree on the sign of the formation energy from the elements, and span 0.43 eV, or 14% of the largest. HSE06, screened hybrid, r²SCAN+rVV10 and rev-vdW-DF2 agree on its charge at mid-gap, though a level lies close to there. From the vacuum, the 4 functionals' (+1/0) levels span 0.17 eV, or 7% of HSE06's gap. From the vacuum, the 4 functionals' (0/-1) levels span 0.13 eV, or 6% of HSE06's gap.", "states": [{"charge": 1, "method": "HSE06", "net_spin_μB": 0, "structure": "One H lies 0.82 Å inwards and 0.64 Å sideways from a site of Se, with 2 In at 2.02 Å. From it, that site's other neighbours are 1 In at 3.44 Å.", "Bader_charges_e": ["H -0.46"], "one_electron_levels_in_the_gap_eV": {"HSE06": ["2.15: empty, 60% on In, 33% on Se, 7% on H"], "r²SCAN+rVV10 with spin–orbit coupling": ["1.78 (×2): empty", "1.93 (×2): empty"]}, "charge_correction_eV": 0.68, "nearest_atoms": ["H 0.00 0.00 1.73", "In 0.41 -1.92 1.26", "In -1.46 1.32 1.26", "In 2.92 1.69 1.11", "Se -3.45 0.28 2.61", "Se -1.48 -3.13 2.60", "Se 2.46 -3.00 2.57", "Se -1.37 3.63 2.58", "In -1.48 1.46 -1.53", "In 0.53 -2.01 -1.53", "Se 4.57 0.36 2.60", "Se 2.60 3.78 2.60"]}, {"charge": 0, "method": "HSE06", "net_spin_μB": 1, "structure": "One H lies 0.68 Å inwards and 0.86 Å sideways from a site of Se, with 1 In at 1.88 Å. From it, that site's other neighbours are 2 In at 2.08 and 3.14 Å. Around a taken site of Se, In–In has closed from 4.04 to 3.48 Å.", "largest_moments_μB": ["In 0.30", "In 0.12", "In 0.10", "Se 0.06"], "Bader_charges_e": ["H -0.43"], "one_electron_levels_in_the_gap_eV": {"HSE06": ["1.07: up, filled, 58% on In, 34% on Se, 9% on H", "0.02: down, filled, 66% on Se, 33% on In", "1.89: down, empty, 58% on In, 34% on Se, 8% on H"], "r²SCAN+rVV10 with spin–orbit coupling": ["0.02 (×2): filled", "0.91: filled", "1.48: empty"]}, "nearest_atoms": ["H 0.00 0.00 1.90", "In 1.29 1.22 1.29", "In -0.90 -1.78 1.31", "In -2.88 1.08 1.27", "Se 3.30 0.19 2.63", "Se 1.08 -3.14 2.56", "Se 1.15 3.53 2.58", "Se -2.83 3.47 2.53", "In 1.20 1.35 -1.51", "Se -2.81 -3.15 2.62", "In 3.21 -2.13 1.37", "In -0.83 -2.03 -1.49"], "next_states_found": [{"higher_by_eV": {"HSE06": 0.0}, "net_spin_μB": 1, "structure": "One H lies 0.69 Å inwards and 0.91 Å sideways from a site of Se, with 2 In at 1.94 and 1.99 Å. From it, that site's other neighbours are 1 In at 3.20 Å."}]}, {"charge": -1, "method": "HSE06", "net_spin_μB": 0, "structure": "One H lies 0.58 Å inwards and 1.02 Å sideways from a site of Se, with 1 In at 1.77 Å. From it, that site's other neighbours are 2 In at 2.31 and 3.08 Å. Of the host's atoms, these have drawn together: In–In from 4.04 to 2.93 Å.", "Bader_charges_e": ["H -0.41"], "one_electron_levels_in_the_gap_eV": {"HSE06": ["0.04 (×2): filled, 64% on Se, 34% on In", "0.16: filled, 65% on Se, 35% on In", "0.97: filled, 58% on In, 36% on Se, 7% on H"], "r²SCAN+rVV10 with spin–orbit coupling": ["0.05 (×4): filled", "0.17 (×2): filled", "0.95 (×2): filled"]}, "charge_correction_eV": 0.67, "nearest_atoms": ["H 0.00 0.00 2.05", "In 1.20 1.08 1.32", "In -1.33 -1.81 1.49", "In -2.95 0.64 1.46", "Se 3.22 0.01 2.65", "Se 0.81 -3.26 2.60", "Se 1.05 3.40 2.61", "Se -2.95 3.17 2.58", "In 2.96 -2.30 1.41", "In 1.06 1.15 -1.47", "Se -3.11 -3.52 2.70"]}], "lowest_neutral_shapes_of_the_search": [{"method": "r²SCAN+rVV10, roughly, in the small cell", "above_the_lowest_eV": 0.0, "net_spin_μB": 1, "structure": "One H lies 0.71 Å inwards and 0.89 Å sideways from a site of Se, with 2 In at 1.96 and 1.98 Å. From it, that site's other neighbours are 1 In at 3.09 Å."}, {"method": "r²SCAN+rVV10, roughly, in the small cell", "above_the_lowest_eV": 0.03, "net_spin_μB": 1, "structure": "One H lies 0.65 Å inwards and 0.73 Å sideways from a site of Se, with 1 In at 1.86 Å. From it, that site's other neighbours are 2 In at 2.14 and 2.98 Å. Around a taken site of Se, In–In has closed from 4.01 to 3.40 Å."}], "run_times": ["r²SCAN+rVV10 single point in our DFT code (36 atoms): 12 s on 4 vCPUs (AMD EPYC).", "r²SCAN+rVV10 rough relaxations of the search, up to eight in turn, in our DFT code, 16 runs (36 atoms): 31 to 875 s each on 4 vCPUs (AMD EPYC, Intel Xeon).", "relaxations with a learned potential, and not DFT (36 atoms): 10 s on one shared H100.", "relaxations with the learned potential PET-MAD, and not DFT (36 atoms): 63 s on 16 vCPUs (Intel Xeon).", "r²SCAN+rVV10 single point in our DFT code, 5 runs (144 atoms): 81 to 163 s each on 16 vCPUs (AMD EPYC).", "r²SCAN+rVV10 relaxation in our DFT code, in which at least one calculation stopped for want of memory, 7 runs (144 atoms): 103 to 705 s each on 16 vCPUs (AMD EPYC, Intel Xeon).", "r²SCAN+rVV10 relaxation in our DFT code, 3 runs (144 atoms): 225 to 413 s each on 60 vCPUs (Intel Xeon).", "r²SCAN+rVV10 relaxation in our DFT code, 4 runs (144 atoms): 132 to 197 s each on 16 vCPUs (AMD EPYC).", "r²SCAN+rVV10 relaxation in our DFT code, 4 runs (144 atoms): 21 to 25 s each on one H200.", "HSE06 single point in our DFT code (144 atoms): 19 s on one H100.", "HSE06 relaxation in our DFT code, 3 runs (144 atoms): 20 to 38 s each on one H100.", "HSE06 relaxation in our DFT code, 6 runs (144 atoms): 22 to 35 s each on one H200.", "HSE06 search for a lower electronic state in our DFT code, 2 runs (144 atoms): 83 to 86 s each on one H100.", "r²SCAN+rVV10 search for a lower electronic state in our DFT code, in which at least one calculation stopped for want of memory, 2 runs (144 atoms): 159 to 177 s each on 16 vCPUs (AMD EPYC).", "r²SCAN+rVV10 search for a lower electronic state in our DFT code (144 atoms): 17 s on one H200.", "screened hybrid single point in our DFT code (144 atoms): 60 s on one H200.", "screened hybrid single point with a search for a lower electronic state in our DFT code, 3 runs (144 atoms): 93 to 204 s each on one H200.", "rev-vdW-DF2 single point in our DFT code (144 atoms): 96 s on 16 vCPUs (AMD EPYC).", "rev-vdW-DF2 relaxation with a search for a lower electronic state in our DFT code, 3 runs (144 atoms): 130 to 449 s each on 16 vCPUs (AMD EPYC).", "r²SCAN+rVV10 spin–orbit single point in our DFT code (144 atoms): 19 s on one H200.", "r²SCAN+rVV10 spin–orbit single point with a search for a lower electronic state in our DFT code, 2 runs (144 atoms): 23 to 59 s each on one H200.", "HSE06 search for a lower electronic state in our DFT code (144 atoms): 66 s on one H200.", "HSE06 search for a lower electronic state in our DFT code, in which at least one calculation stopped for want of memory (144 atoms): 438 s on 16 vCPUs (AMD EPYC).", "HSE06 search for a lower electronic state in our DFT code (144 atoms): 1,451 s on 60 vCPUs (Intel Xeon).", "r²SCAN+rVV10 search for a lower electronic state in our DFT code, 2 runs (144 atoms): 422 to 832 s each on 16 vCPUs (AMD EPYC, Intel Xeon).", "r²SCAN+rVV10 search for a lower electronic state in our DFT code (144 atoms): 18 s on one H100.", "r²SCAN+rVV10 spin–orbit single point with a search for a lower electronic state in our DFT code (144 atoms): 19 s on one H100."]}